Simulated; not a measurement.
{"step": "CNH2* → NH2* + C*", "face": "C54-TiSi₂(111)", "about": "Part of a network of reactions for the thermal atomic layer deposition of TiSi2 on itself. The slab was cut from the crystal at rev-vdW-DF2's lattice (a = 4.805, b = 8.267, c = 8.541 Å), and is 6.9 Å thick, with its lowest 42% of atoms held and Si outermost. In rev-vdW-DF2 it had the lowest surface energy of 26 endings of 9 low-index faces that aren't polar, each in its smallest cell, at chemical potentials midway between those of the film's equilibria with its two neighbouring solids. In rev-vdW-DF2's tests of this slab with Cl, CO and an adatom, a finer k-mesh than the energies' moved an energy of adsorption by up to 0.01 eV (1.1%), a wider cell (where the site was the same) by 0.006 eV (0.5%), and more held layers by 0.04 eV (3.5%), where the percentages are of those energies' mean size. The film is taken to be this form of the crystal, though it may grow in another, or be amorphous.", "method": "Plane-wave PAW DFT in our DFT code. rev-vdW-DF2 made the structures and vibrations, from starts that learned potentials proposed, and r²SCAN+rVV10, optB88-vdW and RPBE are single points on those structures. optB88-vdW is close kin to rev-vdW-DF2, so their agreement shows little, and RPBE has no dispersion, so it binds large fragments too weakly. A star marks what is adsorbed. Each fragment is alone in its cell on a clean face, where a film that grows is crowded and rough. Energies are electronic, with no zero-point energy unless they say so. The slab is Ti24Si48, with its lowest 30 atoms held, in a cell of 1.36 nm² by 22.5 Å, with a dipole correction. Its k-mesh is 2×2 shifted for structures and 3×3 for energies, which are extrapolated from a Gaussian smearing of 0.2 eV. Each energy had a search for lower electronic states. rev-vdW-DF2's also tested for a magnet, and the other methods have spin only where it found one. Wavenumbers are with the slab held still, so by the reduced mass the stretch of a bond to one of its atoms is too low, by up to about half where that atom is much the lighter. Reactants and products are each at their lowest found, and apart, from runs that aren't among those timed here. Atoms count as bonded within 1.22 times the sum of their covalent radii plus 0.1 Å, and hollows of different stacking aren't told apart.", "search": "The learned potential PET-MAD began 18 scans and 40 guesses with the bonds half made, and refined the lowest, which it also tried at 24 other places. Another learned potential climbed from 32 copies of the lowest tops. DFT tried 2 of the lowest paths, and a lower one may exist. Moves between sites and conformers are taken to be faster than the step. One calculator jumped between all these structures, which is the likely cause of any warning on its trajectory's energy.", "known_errors": ["Against 15 barriers of small molecules on Ru, Rh, Ir and NiAl, derived from measurements (three are those of functionals that match molecular beams, one of them RPBE), the mean absolute error was 0.41 eV (46% of the mean size) in rev-vdW-DF2, 0.50 (55%) in r²SCAN+rVV10, 0.35 (39%) in optB88-vdW and 0.16 (18%) in RPBE. On average rev-vdW-DF2 put the 7 from the gas 0.56 eV (77%) too low, the 5 splittings on the surface 0.29 eV (31%) too low and the 3 recombinations 0.28 eV (22%) too high. In rev-vdW-DF2, 29 differences between them of over 0.2 eV (0.87 on average) were 58% off, and 86% had the right sign. So rev-vdW-DF2 missed our pass mark (0.2 eV and 25%, with differences under 50% off and 85% right in sign). RPBE met it. Trends between faces are barely tested. No measured case had a halogen, a precursor or a large ligand, or was on Mo or a silicide.", "A random 162 steps were searched again on PET-MAD alone, about three times as hard and from another seed. In rev-vdW-DF2 its top was over 0.1 eV lower (about 14% of a typical barrier) in 24, and that much higher in 11. Only 10 of the lower ones were converged saddles that lead to the products, and those were at most 0.5 eV lower.", "As a test of the program alone, VASP made r²SCAN+rVV10 single points on the same structures for 1099 steps of smaller fragments without spin. Its barriers differed from our DFT code's by a mean 0.004 eV (0.6% of their mean size), and by at most 0.03."], "outcome": "The top is a saddle that was converged on DFT's forces, with a negative curvature along its mode. DFT relaxations from its two sides gave the structures before and after it. Those could stop at 0.05 eV/Å, so either may be a shelf and no true minimum.", "top_above_the_reactants_eV": {"rev-vdW-DF2": 0.53, "r²SCAN+rVV10": 0.56, "optB88-vdW": 0.46, "RPBE": 0.51, "range": "0.10 eV, 19% of their mean size (0.10 eV without RPBE)"}, "reaction_energy_eV": {"rev-vdW-DF2": -1.03, "r²SCAN+rVV10": -1.12, "optB88-vdW": -1.1, "RPBE": -0.97, "range": "0.15 eV, 14% of their mean size (0.09 eV without RPBE)", "signs": "agree"}, "rates": {"about": "By transition-state theory, at kT/h over the highest in free energy of the top and the two sides, with no tunnelling, diffusion or count of equivalent paths. Where two fragments meet, a constant is per site, and is to be multiplied by both coverages. The adsorbate's atoms vibrate harmonically on a rigid slab, with imaginary modes and those under 50 cm⁻¹ raised to that, which understates the entropy of what is loosely bound.", "°C": [200, 300, 400], "forward": {"rev-vdW-DF2_zero_point_change_to_the_top_eV": -0.07, "rev-vdW-DF2_prefactor_over_the_top_at_300_°C_per_s": "8.3e+12", "log10_rate_constant_per_s": {"rev-vdW-DF2": [7.9, 8.8, 9.5], "r²SCAN+rVV10": [7.6, 8.5, 9.3], "optB88-vdW": [8.6, 9.4, 10.0], "RPBE": [8.1, 9.0, 9.7], "range": [1.0, 0.9, 0.7], "range_without_RPBE": [1.0, 0.9, 0.7]}}, "backward": {"rev-vdW-DF2_zero_point_change_to_the_top_eV": -0.03, "rev-vdW-DF2_prefactor_over_the_top_at_300_°C_per_s": "8.8e+12", "log10_rate_constant_per_s": {"rev-vdW-DF2": [-3.4, -0.5, 1.5], "r²SCAN+rVV10": [-4.7, -1.6, 0.6], "optB88-vdW": [-3.4, -0.5, 1.5], "RPBE": [-2.5, 0.3, 2.2], "range": [2.2, 1.9, 1.6], "range_without_RPBE": [1.3, 1.1, 0.9]}}}, "in_rev-vdW-DF2": {"apart": {"CNH2*": "C to 2 Si and 2 Ti; N to 1 Si", "C*": "C to 3 Si and 2 Ti", "NH2*": "N to 1 Si and 1 Ti"}, "along_the_path": {"before": {"eV_against_the_top_on_the_structures_mesh": -0.53, "parting_C1–N2_Å": 1.47, "bonded": "C to 2 Si and 2 Ti; N to 1 Si"}, "top": {"eV_against_the_top_on_the_structures_mesh": 0.0, "parting_C1–N2_Å": 1.96, "bonded": "C to 2 Si and 2 Ti; N to 1 Si"}, "after": {"eV_against_the_top_on_the_structures_mesh": -1.17, "parting_C1–N2_Å": 2.89, "bonded": "C to 2 Si and 2 Ti; N to 1 Si"}}, "at_the_top": {"bonds_to_the_slab_Å": {"C1–Si(s)": [1.82, 1.91], "C1–Ti(s)": [2.08, 2.14], "N2–Si(s)": [1.84]}, "own_bonds_Å": {"N2–H3": 1.02, "N2–H4": 1.02}, "bader_charge_e": -2.29, "bader_charges_e": {"C1": -1.85, "N2": -1.22, "H3": 0.39, "H4": 0.39}, "work_function_eV": {"clean": 4.68, "with_it": 4.25}, "d_band_centre_of_the_bonded_atoms_when_clean_eV": 1.08, "largest_move_of_a_slab_atom_Å": 0.41, "wavenumbers_cm-1": "379i 136 327 427 474 576 595 710 786 1481 3370 3503", "structure_Å": "C1 0.00 0.00 -0.01; N2 0.04 0.83 1.76; H3 -0.66 0.34 2.32; H4 0.97 0.82 2.17; Ti(s) 1.19 0.62 -1.67; Ti(s) -1.83 -0.12 -1.00; Si(s) 0.16 -1.72 -0.58; Si(s) -0.38 1.84 0.27"}}, "notes_on_the_results": {"doubts": ["C* moves an atom of the slab by 1.31 Å, so it doesn't simply lie on the face as that was cut."]}, "run_times": ["a search for a fragment's poses with the learned potential PET-MAD (76 atoms): 177 s on 16 vCPUs (AMD EPYC).", "a search for a step's saddles with the learned potential PET-MAD (76 atoms): 885 s on 16 vCPUs (AMD EPYC).", "rev-vdW-DF2 search for a saddle and its ends in our DFT code, with the learned potential PET-MAD choosing the steps (76 atoms): 550 s on 16 vCPUs (AMD EPYC).", "rev-vdW-DF2 relaxation of a slab in our DFT code (72 atoms): 25 s on 16 vCPUs (AMD EPYC).", "rev-vdW-DF2 single point on a slab in our DFT code, with a search for lower electronic states, 3 runs (72 to 76 atoms): 15 to 276 s each on 16 vCPUs (AMD EPYC).", "r²SCAN+rVV10 single point on a slab in our DFT code, with a search for lower electronic states, 2 runs (72 to 76 atoms): 68 to 159 s each on 16 vCPUs (AMD EPYC).", "optB88-vdW single point on a slab in our DFT code, with a search for lower electronic states, 2 runs (72 to 76 atoms): 23 to 42 s each on 16 vCPUs (AMD EPYC).", "RPBE single point on a slab in our DFT code, with a search for lower electronic states, 2 runs (72 to 76 atoms): 31 s each on 16 vCPUs (AMD EPYC).", "searches for saddles and their ends with a learned potential, and not DFT (76 atoms): 17 s on one shared H100.", "rev-vdW-DF2 force constants of an adsorbate by finite differences in our DFT code (76 atoms): 434 s on 16 vCPUs (AMD EPYC)."]}